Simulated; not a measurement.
{"formula": "NiFe2(PO4)2", "space_group": "P2_1/c", "property": "a calculation that gave no result", "of": {"calculation": "magnetocrystalline anisotropy", "settings": {"functional": "r2SCAN", "self-consistent": false}}, "method": {"name": "magnetocrystalline anisotropy, for the crystal as relaxed in r²SCAN+U (U = 2.4 eV on Ni and 2.5 eV on Fe)", "program": "dft"}, "notes": ["The remaining notes are on the crystal's structure and ground state.", "In our tests on oxides, the gap in r²SCAN with a U missed measured ones by 0.5 eV on average, and was about as often too wide as too narrow.", "r²SCAN+U can choose the wrong magnetic order, or give one to a crystal that really has none."], "caution": "The crystal's structure or ground state is in some doubt; see the notes after the results.", "structure": {"cell": {"a": 6.035, "b": 4.713, "c": 10.406, "beta": 90.81}, "sites": [["Ni", "2a", 0, 0, 0], ["Fe", "4e", 0.2637, 0.0241, 0.718], ["P", "4e", 0.2375, 0.5746, 0.9027], ["O", "4e", 0.0272, 0.7264, 0.8413], ["O", "4e", 0.2202, 0.2485, 0.399], ["O", "4e", 0.2442, 0.6949, 0.0402], ["O", "4e", 0.4289, 0.6829, 0.8204]], "relaxed_in": "r²SCAN+U (U = 2.4 eV on Ni and 2.5 eV on Fe)", "starting_structure": "a calculated one from the Materials Project"}, "ground_state": {"method": "r²SCAN+U", "program": "dft", "energy_above_hull_meV_per_atom": 0, "magnetic_order": "ferrimagnetic", "kind_of_order_is_decided_in_this_method": false}, "notes_on_the_results": {"notes": ["The anisotropy is not settled, since the spins' response to spin–orbit coupling comes out unstable. An unstable response may be the method's fault, or the calculated collinear order may be no minimum.", "The remaining notes are on the crystal's structure and ground state.", "The magnetic order is undecided, since the lowest states are too close to rank with confidence."]}, "run_times": {"this_calculation": ["r²SCAN single point with force-theorem magnetic anisotropy, stopped by an error, 3 runs (26 atoms, 32 k-points, spin-polarised): 63 s to 2.2 min each on 16 vCPUs (AMD EPYC), summing to 4.3 min."]}}